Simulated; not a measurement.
{"formula": "SrIn4", "space_group": "I4/mmm", "property": "orbital make-up of the electronic states", "method": {"name": "r²SCAN, with Löwdin's projections of the states", "program": "our DFT code", "known_error": "In our tests on 61 crystals, our DFT code and VASP agreed within 0.05 eV on a centre and 1 point on a share nine times in ten, but another choice of orbitals often changes a share by 10 to 60% of itself, and typically moves a centre by 0.1 eV, or by 0.3 for an early metal's d and 0.7 for a metal's p."}, "notes": ["Our DFT code projects the states on free atoms' orbitals, made orthogonal by Löwdin's method, and our own script averages over energy, so counts and shares are approximate.", "A shell's centre is the mean energy of the middle 80% of its filled states, over all its element's atoms, and its marks are the means around their 10% and 90% points. Its count includes its share of the bonds, so a formally empty shell has one too.", "Energies are from the Fermi level, and states are counted down to −17 eV. A shell may have gaps between its marks, so its centre is a mean and needn't be a level. Weight in a distant band can pull a mark far out, and the centre too.", "Densities of states are of both spins, and are converged to about 5%, except beside narrow peaks and in dips. Those at the Fermi level are averaged over about 0.1 eV, so beside a steep edge they take in its tail.", "The rest of the states lies in shells that aren't named, such as most elements' outer s, or in no orbital, as between the atoms. Most metals' empty p shells aren't projected on, so their neighbours' counts and shares take in part of that weight.", "The empty d shell of Sr is projected on for the shares, and not for the counts.", "The d shell of Sr is wide enough to take in part of the neighbours' states, so its weight at the Fermi level can be too high.", "These states are calculated without spin–orbit coupling, which would split In 5p."], "structure": {"cell": {"a": 4.905, "c": 12.128}, "sites": [["Sr", "2a", 0, 0, 0], ["In", "4d", 0, 0.5, 0.25], ["In", "4e", 0, 0, 0.3856]], "relaxed_in": "r²SCAN", "starting_structure": "a calculated one from the Materials Project"}, "values": {"filled_shells": {"In 5s": {"electrons_per_atom": 1.1, "centre_eV": -5.9, "lower_mark_eV": -8.9, "upper_mark_eV": -2.0}, "In 5p": {"electrons_per_atom": 2.3, "centre_eV": -3.1, "lower_mark_eV": -7.3, "upper_mark_eV": -0.8}}, "states_at_the_fermi_level_per_eV_per_atom": 0.18, "mean_states_per_eV_per_atom_in_ranges_from_the_fermi_level": {"−1.5 to 0 eV": 0.36, "−0.3 to 0 eV": 0.23, "0 to 0.3 eV": 0.21, "0 to 1.5 eV": 0.46}, "shares_at_the_fermi_level_percent": {"In 5p": 66, "In 5s": 16, "Sr 4d": 15, "the rest": 4}, "states_at_the_fermi_level_per_eV_per_atom_of_its_element": {"Sr 4d": 0.14, "In 5s": 0.035, "In 5p": 0.15}}, "ground_state": {"method": "r²SCAN", "program": "our DFT code", "energy_above_hull_meV_per_atom": 0, "magnetic_order": "none"}, "notes_on_the_results": {"notes": ["Within 1.5 eV of the Fermi level the density of states, per eV and atom and averaged over about 0.1 eV, is highest (0.73) at +0.85 eV. Within 1.5 eV of the Fermi level it is lowest (0.17) at +0.05 eV."]}, "run_times": {"this_property": ["Our DFT code, r²SCAN single point with density of states, 2 runs (5 atoms, 8×8×8 k-mesh, 15×15×15 k-mesh for the density of states): 7 to 8 s each on 16 vCPUs (AMD EPYC).", "Of these, the runs added for the analysis of the shells used 1.9 vCPU-minutes.", "Of these, the runs added for the analysis of the Fermi level used 2.1 vCPU-minutes."]}}